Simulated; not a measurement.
{"step": "Al(C2H5)3* + NiCl2* → Al(C2H5)3Cl* + NiCl*", "face": "Ni₂Al₃(10-11)", "about": "Part of a network of reactions for the thermal atomic layer deposition of Ni2Al3 on itself. The slab was cut from the crystal at rev-vdW-DF2's lattice (a = 4.023, c = 4.895 Å), and is 8.5 Å thick, with its lowest 56% of atoms held and Al outermost. In rev-vdW-DF2 it had the lowest surface energy of 27 endings of 9 low-index faces that aren't polar, each in its smallest cell, at chemical potentials midway between those of the film's equilibria with its two neighbouring solids. In rev-vdW-DF2's tests of this slab with Cl, CO and an adatom, a finer k-mesh than the energies' moved an energy of adsorption by up to 0.01 eV (0.9%), a wider cell (where the site was the same) by 0.01 eV (0.9%), and more held layers by 0.04 eV (2.9%), where the percentages are of those energies' mean size.", "method": "Plane-wave PAW DFT in our DFT code. rev-vdW-DF2 made the structures and vibrations, from starts that learned potentials proposed, and r²SCAN+rVV10, optB88-vdW and RPBE are single points on those structures. optB88-vdW is close kin to rev-vdW-DF2, so their agreement shows little, and RPBE has no dispersion, so it binds large fragments too weakly. A star marks what is adsorbed. Each fragment is alone in its cell on a clean face, where a film that grows is crowded and rough. Energies are electronic, with no zero-point energy unless they say so. The slab is Al96Ni48, with its lowest 80 atoms held, in a cell of 1.93 nm² by 27.5 Å, with a dipole correction. Its k-mesh is 2×2 shifted for structures and 3×3 for energies, which are extrapolated from a Gaussian smearing of 0.2 eV. Each energy had a search for lower electronic states. rev-vdW-DF2's also tested for a magnet, and the other methods have spin only where it found one. Wavenumbers are with the slab held still, so by the reduced mass the stretch of a bond to one of its atoms is too low, by up to about half where that atom is much the lighter. Reactants and products are each at their lowest found, and apart, from runs that aren't among those timed here. For a metal complex that any cycle doses, a whole silane, H2, O2, O3 and N2O, that is only among the forms in which it lands from the gas. Atoms count as bonded within 1.22 times the sum of their covalent radii plus 0.1 Å, and hollows of different stacking aren't told apart.", "search": "The learned potential PET-MAD began 18 scans and 40 guesses with the bonds half made, and refined the lowest, which it also tried at 24 other places. Another learned potential climbed from 32 copies of the lowest tops. DFT tried 3 of the lowest paths, and a lower one may exist. Moves between sites and conformers are taken to be faster than the step. One calculator jumped between all these structures, which is the likely cause of any warning on its trajectory's energy.", "known_errors": ["Against 15 barriers of small molecules on Ru, Rh, Ir and NiAl, derived from measurements (three are those of functionals that match molecular beams, one of them RPBE), the mean absolute error was 0.41 eV (46% of the mean size) in rev-vdW-DF2, 0.50 (55%) in r²SCAN+rVV10, 0.35 (39%) in optB88-vdW and 0.16 (18%) in RPBE. On average rev-vdW-DF2 put the 7 from the gas 0.56 eV (77%) too low, the 5 splittings on the surface 0.29 eV (31%) too low and the 3 recombinations 0.28 eV (22%) too high. In rev-vdW-DF2, 29 differences between them of over 0.2 eV (0.87 on average) were 58% off, and 86% had the right sign. So rev-vdW-DF2 missed our pass mark (0.2 eV and 25%, with differences under 50% off and 85% right in sign). RPBE met it. Trends between faces are barely tested. No measured case had a halogen, a precursor or a large ligand, or was on Mo or a silicide.", "In all 26 whole reactions that were checked against tabulated enthalpies (of metal halides, carbonyls and RuO₄), all four methods put the way from the gaseous precursor to the film too far uphill, by a mean 1.6 to 1.9 eV a molecule (47% to 57% of the mean size). Their spread doesn't show this error, and how it's shared among the steps is unknown.", "A random 162 steps were searched again on PET-MAD alone, about three times as hard and from another seed. In rev-vdW-DF2 its top was over 0.1 eV lower (about 14% of a typical barrier) in 24, and that much higher in 11. Only 10 of the lower ones were converged saddles that lead to the products, and those were at most 0.5 eV lower.", "As a test of the program alone, VASP made r²SCAN+rVV10 single points on the same structures for 1099 steps of smaller fragments without spin. Its barriers differed from our DFT code's by a mean 0.004 eV (0.6% of their mean size), and by at most 0.03."], "outcome": "The top is a saddle that was converged on DFT's forces, with a negative curvature along its mode. DFT relaxations from its two sides gave the structures before and after it. Those could stop at 0.05 eV/Å, so either may be a shelf and no true minimum.", "rates": {"about": "By transition-state theory, at kT/h over the highest in free energy of the top and the two sides, with no tunnelling, diffusion or count of equivalent paths. Where two fragments meet, a constant is per site, and is to be multiplied by both coverages. The adsorbate's atoms vibrate harmonically on a rigid slab, with imaginary modes and those under 50 cm⁻¹ raised to that, which understates the entropy of what is loosely bound.", "°C": [200, 300, 400], "backward": {"rev-vdW-DF2_zero_point_change_to_the_top_eV": -0.03, "rev-vdW-DF2_prefactor_over_the_top_at_300_°C_per_s": "9.6e+11", "log10_rate_constant_per_s": {"rev-vdW-DF2": [5.5, 6.6, 7.4], "r²SCAN+rVV10": [5.4, 6.6, 7.4], "optB88-vdW": [4.4, 5.7, 6.7], "RPBE": [0.8, 2.8, 4.2], "range": [4.7, 3.8, 3.2], "range_without_RPBE": [1.1, 0.9, 0.7]}}}, "in_rev-vdW-DF2": {"apart": {"NiCl2*": "Ni to 4 Al; Cl to 1 Al (×2)", "Al(C2H5)3Cl*": "C to 1 Al; Cl to 1 Al", "NiCl*": "Ni to 4 Al; Cl to 1 Al"}, "along_the_path": {"before": {"eV_against_the_top_on_the_structures_mesh": -0.12, "parting_Ni23–Cl24_Å": 2.38, "forming_Al1–Cl24_Å": 4.62, "bonded": "Al to 4 Al; C to 1 Al; Ni to 4 Al and 1 Ni; Cl to 1 Al (×2)"}, "top": {"eV_against_the_top_on_the_structures_mesh": 0.0, "parting_Ni23–Cl24_Å": 3.0, "forming_Al1–Cl24_Å": 3.99, "bonded": "Al to 4 Al; C to 1 Al; Ni to 4 Al and 1 Ni; Cl to 1 Al (×2)"}, "after": {"eV_against_the_top_on_the_structures_mesh": -0.33, "parting_Ni23–Cl24_Å": 4.45, "forming_Al1–Cl24_Å": 2.41, "bonded": "Al to 4 Al; C to 1 Al; Ni to 4 Al and 1 Ni; Cl to 1 Al (×2)"}}, "at_the_top": {"bonds_to_the_slab_Å": {"Al1–Al(s)": [2.72, 2.98, 3.0, 3.03], "C9–Al(s)": [2.16], "Ni23–Al(s)": [2.35, 2.36, 2.42, 2.46], "Ni23–Ni(s)": [2.64], "Cl24–Al(s)": [2.28], "Cl25–Al(s)": [2.44]}, "own_bonds_Å": {"Al1–C2": 2.01, "C2–C5": 1.53, "Al1–C9": 2.31, "C9–C12": 1.53, "Al1–C16": 2.01, "C16–C19": 1.53, "Ni23–Cl25": 2.21}, "bader_charge_e": -3.29, "bader_charges_e": {"Al1": 1.68, "C2": -0.66, "C5": 0.03, "C9": -0.81, "C12": 0.02, "C16": -0.64, "C19": 0.03, "Ni23": -1.19, "Cl24": -0.8, "Cl25": -0.69}, "work_function_eV": {"clean": 3.88, "with_it": 4.02}, "d_band_centre_of_the_bonded_atoms_when_clean_eV": -2.15, "largest_move_of_a_slab_atom_Å": 0.33, "wavenumbers_cm-1": "59i 40 53 66 71 73 79 96 101 114 119 123 128 133 146 149 168 174 191 209 219 243 249 262 264 296 309 371 501 512 535 584 613 874 878 897 933 942 953 982 987 991 1155 1158 1161 1184 1205 1209 1346 1353 1356 1380 1383 1391 1410 1429 1433 1436 1446 1447 2834 2876 2877 2879 2890 2892 2899 2927 2944 2946 2951 2968 2982 2990 2990", "structure_Å": "Al1 0.00 0.00 2.22; C2 -1.24 -1.20 3.26; H3 -2.21 -1.27 2.76; H4 -1.45 -0.60 4.17; C5 -0.76 -2.60 3.66; H6 0.10 -2.58 4.34; H7 -0.47 -3.20 2.78; H8 -1.56 -3.16 4.18; C9 2.01 -1.13 2.33; H10 1.35 -1.20 3.23; H11 2.25 -2.21 2.21; C12 3.26 -0.35 2.74; H13 3.51 -0.48 3.80; H14 4.15 -0.70 2.19; H15 3.16 0.73 2.55; C16 0.55 1.66 3.21; H17 1.38 2.22 2.74; H18 0.97 1.26 4.16; C19 -0.61 2.62 3.53; H20 -0.29 3.46 4.17; H21 -1.03 3.07 2.61; H22 -1.44 2.11 4.04; Ni23 -5.74 -1.01 1.32; Cl24 -3.83 1.11 2.26; Cl25 -4.56 -2.46 2.49; Al(s) -1.21 -1.50 -0.06; Al(s) 0.95 1.71 -0.06; Al(s) -1.74 1.17 0.03; Al(s) 1.56 -0.98 0.22; Ni(s) -5.59 -1.01 -1.32; Al(s) -7.30 0.23 0.05; Al(s) -3.91 -2.18 0.15; Al(s) -6.98 -2.51 0.00; Al(s) -4.61 0.78 0.14"}}, "notes": ["Al(C2H5)3* has no energy, as it relaxed to Al(C2H5)2* + C2H5*.", "Whatever has over nine atoms other than H is in a wider cell than the rest. Each energy is taken against its own cell's clean slab.", "Past the top further bonds part, to give Al(C2H5)2Cl* + NiCl* + C2H5*, so the path doesn't end at the equation's products, and any backward rate follows only from detailed balance."], "run_times": ["a search for a fragment's poses with the learned potential PET-MAD (166 atoms): 2,913 s on 16 vCPUs (AMD EPYC).", "a search for a step's saddles with the learned potential PET-MAD (169 atoms): 4,225 s on 16 vCPUs (AMD EPYC).", "rev-vdW-DF2 search for a saddle and its ends in our DFT code, with the learned potential PET-MAD choosing the steps, 2 runs (169 atoms): 810 to 1,658 s each on 16 vCPUs (AMD EPYC).", "rev-vdW-DF2 relaxation of a slab in our DFT code (144 atoms): 128 s on 16 vCPUs (Intel Xeon).", "rev-vdW-DF2 single point on a slab in our DFT code, with a search for lower electronic states, 2 runs (144 atoms): 99 to 707 s each on 16 vCPUs (AMD EPYC, Intel Xeon).", "r²SCAN+rVV10 single point on a slab in our DFT code, with a search for lower electronic states, 2 runs (144 to 169 atoms): 338 to 380 s each on 16 vCPUs (AMD EPYC, Intel Xeon).", "optB88-vdW single point on a slab in our DFT code, with a search for lower electronic states, 2 runs (144 to 169 atoms): 102 to 167 s each on 16 vCPUs (AMD EPYC, Intel Xeon).", "RPBE single point on a slab in our DFT code, with a search for lower electronic states, 2 runs (144 to 169 atoms): 76 to 164 s each on 16 vCPUs (AMD EPYC, Intel Xeon).", "searches for saddles and their ends with a learned potential, and not DFT (169 atoms): 43 s on one shared H100.", "a run of our DFT code that needed more memory (169 atoms): 420 s on 16 vCPUs (Intel Xeon).", "rev-vdW-DF2 single point on a slab in our DFT code, with a search for lower electronic states (169 atoms): 342 s on 32 vCPUs (AMD EPYC).", "rev-vdW-DF2 force constants of an adsorbate by finite differences in our DFT code, 5 runs (169 atoms): 1,083 to 2,628 s each on 16 vCPUs (AMD EPYC, Intel Xeon)."]}